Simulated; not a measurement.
{"formula": "Al3O3N", "space_group": "R-3m", "property": "lattice thermal conductivity", "of": {"temperature_K": 300}, "method": {"name": "the phonons' Boltzmann equation with three-phonon, four-phonon and isotope scattering, and wave-like tunnelling between branches, on forces from r²SCAN", "program": "The DFT code, phono3py 4.13 and FourPhonon 1.3, with our own scripts for the force constants", "known_error": "In our test of r²SCAN near 300 K on 44 crystals that are bonded in three dimensions, it lay typically 13% above single crystals' measured values and 50% above polycrystals', and one in ten was off by a factor of 2."}, "notes": ["The conductivity is a mean over directions, for the perfect lattice as it is at 0 K, whether or not that survives to this temperature.", "The force constants were fitted to the forces in 86 randomly displaced supercells, with Born charges found by perturbation theory with r²SCAN.", "The strongest bonds set the cubic forces' share, which says little of a loosely held atom.", "The carriers' medians are weighted by the heat that each mode carries, and that of the free path needn't be the product of the other two. These medians follow whichever modes still carry the heat, so more scattering can raise them.", "Branches are counted from the lowest at each wavevector.", "The phonons' mesh has 729 wavevectors, and a listed mode's share of the heat is that of all its equivalent wavevectors together. The modes nearest Γ also stand for the longer waves that the mesh misses, so their shares, and those of the lowest frequencies, depend on the mesh.", "Tunnelling between branches is in the conductivity, and is left out of the shares of the heat and of the medians.", "The crystal is taken as perfectly ordered, and any mixing of its elements on one kind of site, as in a solid solution, would usually lower the conductivity, and greatly if their masses differ widely.", "An element's sites are numbered in the order in which the structure lists them.", "Wavevectors q are in the reciprocal axes of the conventional cell.", "The remaining notes are on the crystal's structure and ground state.", "The gap in r²SCAN is typically 20 to 30% too narrow, by our tests."], "values": {"conductivity_W_per_m_K": 42, "conductivity_by_axis_W_per_m_K": {"a": 40, "b": 40, "c": 46}, "isotopically_pure_conductivity_W_per_m_K": 42, "conductivity_in_100_nm_grains_W_per_m_K": 21, "conductivity_by_axis_within_one_100_nm_grain_W_per_m_K": {"a": 20, "b": 20, "c": 23}, "frequency_below_which_heat_is_carried_in_100_nm_grains_cm-1": {"50%": 193, "90%": 425}, "percent_of_heat_by_the_lowest_three_branches_in_100_nm_grains": 67, "lattice_thermal_diffusivity_mm2_per_s": 15, "isochoric_heat_capacity_MJ_per_m3_K": 2.89, "heat_carriers": {"median_free_path_nm": 100, "median_speed_km_per_s": 6.6, "median_lifetime_ps": 15, "percent_of_heat_capacity_that_carries_half_the_heat": 0.99}, "frequency_below_which_heat_is_carried_cm-1": {"50%": 143, "90%": 351}, "percent_of_heat_by_frequency_cm-1": {"0 to 50": 8, "50 to 100": 24, "100 to 150": 21, "150 to 200": 19, "200 to 250": 10, "250 to 300": 5, "300 to 350": 3, "350 to 400": 4, "400 to 450": 2, "over 450": 4}, "percent_of_heat_by_branch": {"1": 21, "2": 38, "3": 22, "4": 1, "5": 1, "6": 4, "7 to 42": 12}, "modes_that_carry_the_most_heat": [{"branch": 3, "at": "q = (1/9, 0, 0)", "equivalent_wavevectors": 6, "frequency_cm-1": 85, "speed_km_per_s": 11, "lifetime_ps": 44, "percent_of_heat": 6.2}, {"branch": 2, "at": "q = (1/9, 0, 1/3)", "equivalent_wavevectors": 6, "frequency_cm-1": 79, "speed_km_per_s": 7.4, "lifetime_ps": 71, "percent_of_heat": 3.9}, {"branch": 2, "at": "q = (1/9, 0, 0)", "equivalent_wavevectors": 6, "frequency_cm-1": 49, "speed_km_per_s": 6.7, "lifetime_ps": 78, "percent_of_heat": 3.9}, {"branch": 1, "at": "q = (0, 1/9, 1/3)", "equivalent_wavevectors": 6, "frequency_cm-1": 77, "speed_km_per_s": 7.4, "lifetime_ps": 49, "percent_of_heat": 2.8}, {"branch": 1, "at": "q = (1/9, 0, 0)", "equivalent_wavevectors": 6, "frequency_cm-1": 45, "speed_km_per_s": 6.1, "lifetime_ps": 65, "percent_of_heat": 2.6}, {"branch": 2, "at": "q = (0, 1/9, 1/3)", "equivalent_wavevectors": 6, "frequency_cm-1": 79, "speed_km_per_s": 7.0, "lifetime_ps": 50, "percent_of_heat": 2.5}, {"branch": 3, "at": "q = (1/9, 0, 1/3)", "equivalent_wavevectors": 6, "frequency_cm-1": 123, "speed_km_per_s": 11, "lifetime_ps": 19, "percent_of_heat": 2.2}, {"branch": 3, "at": "q = (0, 0, 1/3)", "equivalent_wavevectors": 2, "frequency_cm-1": 93, "speed_km_per_s": 12, "lifetime_ps": 39, "percent_of_heat": 2.2}], "heat_capacity_weighted_anharmonic_linewidth_percent_of_frequency": 0.64, "cubic_forces_at_classical_thermal_displacements_percent_of_harmonic": 12, "four_phonon_percent_of_heat_carrying_phonons_scattering": 3, "tunnelling_percent_of_conductivity": 2}, "structure": {"cell": {"a": 5.617, "c": 13.954}, "sites": [["Al", "3a", 0, 0, 0], ["Al", "6c", 0, 0, 0.3675], ["Al", "9d", 0.5, 0, 0.5], ["O", "18h", 0.1579, 0.8421, 0.0826], ["N", "6c", 0, 0, 0.2376]], "relaxed_in": "r²SCAN", "starting_structure": "a calculated one from the Materials Project"}, "ground_state": {"method": "r²SCAN", "program": "dft", "energy_above_hull_meV_per_atom": 57, "magnetic_order": "none"}, "notes_on_the_results": {"notes": ["The conductivity would be 3% higher without four-phonon scattering, and unchanged in the relaxation-time approximation.", "Our own correction for the longest sound waves, which phono3py's mesh samples poorly, gives 13% of the conductivity.", "The grains' walls are taken to scatter every phonon. The conductivity in grains includes 0.63 W/(m K) of tunnelling, which was calculated again with the walls' scattering added to the modes' widths. The values by axis within one grain include tunnelling.", "By the fitted force constants, the lowest optical mode at Γ is 232 cm⁻¹, moving the atoms mostly perpendicular to c, with 97% of its kinetic energy on Al (97% on Al3); and the lowest mode of the waves that double the cell, at q = (1/2, 0, 1/2), is 162 cm⁻¹, moving the atoms mostly perpendicular to c, with 61% of its kinetic energy on Al (35% on Al3 and 14% on Al1), 28% on O and 11% on N. A mode can be low because its atoms are heavy, so these shares needn't show which atom is held most loosely.", "A separate calculation of its harmonic spectrum, by frozen waves, found no imaginary mode at its own wavevectors."]}, "run_times": {"this_property": ["Drawing of randomly displaced supercells: 2 s on 4 vCPUs (AMD EPYC).", "r²SCAN single point, 24 runs: from 12 s (42 atoms, 9 k-points) to 29 s (56 atoms, 9 k-points) on 4 vCPUs, summing to 7.2 min.", "r²SCAN single point, 66 runs: from 5 s (42 atoms, 18 k-points) to 12 s (70 atoms, 9 k-points) on 16 vCPUs, summing to 9.9 min.", "r²SCAN DFPT permittivity and Born charges with their ground state (14 atoms, 4×4×4 k-mesh, further k-points of its own for the field's response): 6 s on 16 vCPUs (AMD EPYC).", "phono3py and FourPhonon, phonon Boltzmann transport with three-phonon scattering and randomly sampled four-phonon processes, after a fit of force constants to given forces (14 atoms, 729 three-phonon q-points): 4.7 min on 16 vCPUs (AMD EPYC).", "Together these used 4.4 vCPU-hours."]}}